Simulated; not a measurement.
{"conductor": "CoSi2 (fluorite)", "space_group": "Fm-3m (225)", "shape": "a free-standing (111) film with both faces ending in Si that, as cut, lies 0.77 Å above the next layer, of Co", "atoms_in_the_bare_cut's_repeat": "Co3Si6", "nominal_thickness_nm_at_r²SCAN's_lattice": 0.92, "series": ["The (111) films of CoSi2 (fluorite) with both faces ending in Si that, as cut, lies 0.77 Å above the next layer, of Co"], "about": "The ballistic conductance counts the channels that are open along the current, with the atoms at rest. It's the most that this perfect periodic structure could pass, with ideal contacts, and isn't a resistivity: a real line conducts far less once it's longer than a mean free path, and roughness can scatter its surface's states most.", "method": "Plane-wave PAW DFT in VASP, in r²SCAN, PBEsol and RPBE, at 450 eV, with the datasets Si and Co, about 15 Å of vacuum and no dipole correction. The structure is r²SCAN's, and in PBEsol and RPBE it's scaled evenly to that method's own bulk volume, without being relaxed again. The self-consistent run, which gives the work function, has a Gaussian smearing of 0.06 eV, and k-points that span 60 Å or more. In its fixed potential we took the bands and their slopes at 733 k-points in r²SCAN, on a mesh that is 3 times as fine near the Fermi level. Our own script then continued each level linearly across its cell of that mesh, found the chemical potential at 300 K, and averaged the number of open channels over the electrons' energies. The bulk's values are calculated likewise, along the same direction. The nominal thickness is that of a layer that holds the conductor's atoms at the bulk's mean volume for an atom. The excess energy is at 0 K, over as much of the bulk crystal as its atoms make. 1 fΩ m² is 10⁻¹⁵ Ω m², and one quantum is 77.5 µS.", "structure_found_by": "It's a flat cut through the crystal. It keeps r²SCAN's bulk lattice along its plane, in the shortest repeat. PBEsol relaxed all its atoms, both as cut and from a shaken start with no symmetry. The shaken one ended no lower, to within 5 meV, so r²SCAN then relaxed the other. Longer repeats and other packings weren't searched, so it needn't be the lowest form, and a real film might reconstruct or break up. r²SCAN's relaxation has 0.1 eV of smearing, and k-points that span 40 Å or more. With those it also tried a start with parallel moments and one with mixed signs. No moment of 0.1 μB stayed that lowers the cell by 3 meV, so the final runs start with no spin.", "tests": "Our sums gave free electrons' exact conductance within 1% in one, two and three dimensions, but they can miscount at a node or a small gap, usually upwards, unless the mesh there is very fine. Several metals' bulk conductances are within about 1% of those that a second code, our DFT code, gave by another method, and CoSi's and CuAl2's within 3%. A finer mesh moved most tested bulks' by at most about 1%. In seven films, of Cu, Ru, Mo, NiAl, MoP, CoSi and NbAs, a cutoff of 600 eV, 5 Å more vacuum, denser k-points or a finer mesh for the bands moved r²SCAN's conductance by at most 1.1%, its excess energy by 0.4% and its work function by 0.03 eV (0.7%). ", "lab_check": "The conductance hasn't been checked against measurements. The work functions missed our check, on 24 clean faces of ten elements, in films of 1.5 nm or more, against Derry, Kern and Worth's recommended values (as arXiv:1902.07811 quotes them). On average r²SCAN's were 0.28 eV (5.9%) off, PBEsol's 0.20 eV (4.2%) and RPBE's 0.41 eV (8.7%), mostly too low, where our mark was 5%. Their changes between faces were 38 to 43% off, against a mark of 35%, though about 89% had the right sign.", "results": {"r²SCAN": {"ballistic_conductance_along": {"[10-1]": {"in_quanta_of_2e2_over_h_per_nm_of_width": 11.7, "per_area_of_the_cross_section_per_fOhm_m2": 0.985, "the_bulk's_per_fOhm_m2": 0.799, "over_the_bulk's": 1.23, "quanta_with_the_chemical_potential_shifted_by_eV": {"-0.2": 12.3, "-0.1": 12.6, "+0.1": 9.93, "+0.2": 8.33}, "conductivity_over_the_bulk's_if_all_states_had_one_lifetime": 0.728}, "[1-21]": {"in_quanta_of_2e2_over_h_per_nm_of_width": 11.6, "per_area_of_the_cross_section_per_fOhm_m2": 0.978, "the_bulk's_per_fOhm_m2": 0.812, "over_the_bulk's": 1.2, "quanta_with_the_chemical_potential_shifted_by_eV": {"-0.2": 12.3, "-0.1": 12.6, "+0.1": 9.86, "+0.2": 8.32}, "conductivity_over_the_bulk's_if_all_states_had_one_lifetime": 0.728}}, "density_of_states_at_the_chemical_potential_per_eV_and_atom_of_the_conductor": 0.784, "the_bulk's_density_of_states": 0.32, "work_function_eV": 5.35, "excess_energy_eV_per_atom": 0.297, "excess_energy_per_nominal_surface_J_m2": 1.75}, "PBEsol": {"lengths_scaled_by": 0.9999, "ballistic_conductance_along": {"[10-1]": {"in_quanta_of_2e2_over_h_per_nm_of_width": 11.5, "per_area_of_the_cross_section_per_fOhm_m2": 0.97, "the_bulk's_per_fOhm_m2": 0.804, "over_the_bulk's": 1.21, "quanta_with_the_chemical_potential_shifted_by_eV": {"-0.2": 12.3, "-0.1": 12.5, "+0.1": 9.71, "+0.2": 7.94}, "conductivity_over_the_bulk's_if_all_states_had_one_lifetime": 0.689}, "[1-21]": {"in_quanta_of_2e2_over_h_per_nm_of_width": 11.5, "per_area_of_the_cross_section_per_fOhm_m2": 0.97, "the_bulk's_per_fOhm_m2": 0.819, "over_the_bulk's": 1.18, "quanta_with_the_chemical_potential_shifted_by_eV": {"-0.2": 12.4, "-0.1": 12.4, "+0.1": 9.69, "+0.2": 7.98}, "conductivity_over_the_bulk's_if_all_states_had_one_lifetime": 0.689}}, "density_of_states_at_the_chemical_potential_per_eV_and_atom_of_the_conductor": 0.848, "the_bulk's_density_of_states": 0.337, "work_function_eV": 5.24, "excess_energy_eV_per_atom": 0.303, "excess_energy_per_nominal_surface_J_m2": 1.79}, "RPBE": {"lengths_scaled_by": 1.0134, "ballistic_conductance_along": {"[10-1]": {"in_quanta_of_2e2_over_h_per_nm_of_width": 11.4, "per_area_of_the_cross_section_per_fOhm_m2": 0.949, "the_bulk's_per_fOhm_m2": 0.783, "over_the_bulk's": 1.21, "quanta_with_the_chemical_potential_shifted_by_eV": {"-0.2": 12.2, "-0.1": 12.5, "+0.1": 9.64, "+0.2": 7.98}, "conductivity_over_the_bulk's_if_all_states_had_one_lifetime": 0.703}, "[1-21]": {"in_quanta_of_2e2_over_h_per_nm_of_width": 11.4, "per_area_of_the_cross_section_per_fOhm_m2": 0.949, "the_bulk's_per_fOhm_m2": 0.798, "over_the_bulk's": 1.19, "quanta_with_the_chemical_potential_shifted_by_eV": {"-0.2": 12.3, "-0.1": 12.5, "+0.1": 9.64, "+0.2": 8.05}, "conductivity_over_the_bulk's_if_all_states_had_one_lifetime": 0.703}}, "density_of_states_at_the_chemical_potential_per_eV_and_atom_of_the_conductor": 0.858, "the_bulk's_density_of_states": 0.354, "work_function_eV": 5.1, "excess_energy_eV_per_atom": 0.24, "excess_energy_per_nominal_surface_J_m2": 1.38}}, "agreement_on_the_conductance_per_area": {"[10-1]": {"range_across_methods_as_percent_of_their_mean": 4, "it_is": "above the bulk's in every method"}, "[1-21]": {"range_across_methods_as_percent_of_their_mean": 3, "it_is": "above the bulk's in every method"}}, "inside_the_film": {"about": "In r²SCAN. The shares of the conductance along [10-1] weigh each state by its projections on the atoms' spheres, which favour d orbitals.", "layers": 9, "spacings_of_the_top_layers_in_the_bulk_and_here_A": [[0.767, 0.655], [0.767, 0.795], [1.534, 1.5]], "percent_of_the_conductance_by_layer_from_the_top": [["Si", 5.1], ["Co", 27.9], ["Si", 3.3], ["Si", 3.2], ["Co", 20.8], ["Si", 3.2], ["Si", 3.3], ["Co", 27.9], ["Si", 5.1]]}, "structure_in_r²SCAN": {"repeat_A": [[3.757, 0.0, 0.0], [1.8785, 3.2536, 0.0]], "currents'_directions": {"[10-1]": [1.0, 0.0, 0.0], "[1-21]": [0.0, -1.0, 0.0]}, "atoms_A": [["Si", 1.878, 1.085, 7.598], ["Co", 0.0, 0.0, 8.253], ["Si", 3.757, 2.169, 9.048], ["Si", 0.0, 0.0, 10.548], ["Co", 3.757, 2.169, 11.35], ["Si", 1.878, 1.085, 12.152], ["Si", 3.757, 2.169, 13.652], ["Co", 1.878, 1.085, 14.447], ["Si", 0.0, 0.0, 15.102]]}, "run_times": ["r²SCAN relaxation of a bulk crystal, in VASP, 2 runs (3 atoms): 20 to 49 s each on 16 vCPUs (AMD EPYC).", "r²SCAN bands of a bulk crystal, in VASP (3 atoms): 301 s on 32 vCPUs (AMD EPYC).", "PBEsol relaxation of a bulk crystal, in VASP, 2 runs (3 atoms): 12 to 26 s each on 16 vCPUs (AMD EPYC).", "PBEsol bands of a bulk crystal, in VASP (3 atoms): 138 s on 32 vCPUs (AMD EPYC).", "RPBE relaxation of a bulk crystal, in VASP, 2 runs (3 atoms): 9 to 20 s each on 16 vCPUs (AMD EPYC).", "RPBE bands of a bulk crystal, in VASP (3 atoms): 169 s on 32 vCPUs (AMD EPYC).", "PBEsol relaxation of a film, in VASP, 2 runs (9 atoms): 53 to 199 s each on 16 vCPUs (AMD EPYC).", "r²SCAN relaxation of a film, in VASP (9 atoms): 415 s on 16 vCPUs (AMD EPYC).", "r²SCAN single point of a film, in VASP, 2 runs (9 atoms): 261 to 444 s each on 16 vCPUs (AMD EPYC).", "r²SCAN bands of a film, in VASP (9 atoms): 2,157 s on 16 vCPUs (AMD EPYC).", "r²SCAN single point of a bulk crystal, in VASP (3 atoms): 129 s on 16 vCPUs (AMD EPYC).", "PBEsol bands of a film, in VASP (9 atoms): 759 s on 16 vCPUs (Intel Xeon).", "PBEsol single point of a bulk crystal, in VASP (3 atoms): 29 s on 16 vCPUs (AMD EPYC).", "RPBE bands of a film, in VASP (9 atoms): 808 s on 16 vCPUs (Intel Xeon).", "RPBE single point of a bulk crystal, in VASP (3 atoms): 45 s on 16 vCPUs (AMD EPYC)."]}